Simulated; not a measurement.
{"formula": "Ag4HgSi2S7", "space_group": "Cc", "property": "piezoelectric response", "method": {"name": "r²SCAN, from the Berry phases and stresses of strained cells, the Born charges and the vibrations at Γ, at 0 K", "program": "dft", "known_error": "In our tests of r²SCAN on three crystals like wurtzite, d₃₃ was 2 to 20% from the measured one, and a soft crystal's coefficients, or those whose electrons' and atoms' parts largely cancel, can be much further off."}, "notes": ["The coefficients are the independent ones of one domain, in Voigt's notation, with x along a and y in the plane of a and b. e is for a held strain, and d for a free crystal. Both change sign in the inverted crystal.", "The values leave out spin–orbit coupling.", "The remaining notes are on the crystal's structure and ground state.", "r²SCAN puts Cu's and Ag's filled d levels too high, so such a compound's gap is typically 0.6 to 1.1 eV too narrow, and can close."], "structure": {"cell": {"a": 17.298, "b": 6.697, "c": 10.551, "beta": 92.41}, "sites": [["Ag", "4a", 0, 0.0954, 0], ["Ag", "4a", 0.0646, 0.2739, 0.3649], ["Ag", "4a", 0.2174, 0.3046, 0.0668], ["Ag", "4a", 0.2758, 0.1708, 0.4532], ["Hg", "4a", 0.4316, 0.1592, 0.1908], ["Si", "4a", 0.1395, 0.1824, 0.7101], ["Si", "4a", 0.3482, 0.3282, 0.7813], ["S", "4a", 0.0545, 0.3259, 0.8217], ["S", "4a", 0.1091, 0.1144, 0.1686], ["S", "4a", 0.1616, 0.3414, 0.5456], ["S", "4a", 0.2436, 0.1739, 0.8443], ["S", "4a", 0.316, 0.3674, 0.2509], ["S", "4a", 0.3888, 0.1913, 0.6142], ["S", "4a", 0.4277, 0.2799, 0.9348]], "relaxed_in": "r²SCAN", "starting_structure": "a guess, made by putting other elements into another crystal's structure, and relaxing or resizing it with learned potentials"}, "values": {"largest_longitudinal_e_C_per_m2": 0.8, "largest_longitudinal_d_pC_per_N": 22.3, "largest_shear_d_pC_per_N": 40.0, "size_of_hydrostatic_d_pC_per_N": 4.2, "largest_longitudinal_g_mV_m_per_N": 164, "largest_thickness_coupling_k2_percent": 6.2, "largest_shear_thickness_coupling_k2_percent": 17.5, "largest_clamped_film_e31f_C_per_m2": 0.9, "largest_harvesting_figure_GPa": 6.9, "e_C_per_m2": {"e11": -0.04, "e12": -0.21, "e13": 0.16, "e15": 0.18, "e24": -0.26, "e26": -0.37, "e31": 0.44, "e32": -0.37, "e33": 0.08, "e35": 0.61}, "d_pC_per_N": {"d11": -1.7, "d12": -5.8, "d13": 5.4, "d15": 11.8, "d24": -17.0, "d26": -31.8, "d31": 8.2, "d32": -11.6, "d33": -0.2, "d35": 38.2}, "elastic_constants_GPa": {"C11": 82.8, "C12": 41.5, "C13": 48.8, "C22": 66.0, "C23": 41.2, "C33": 78.5, "C44": 14.8, "C55": 15.0, "C66": 11.4, "C15": 6.6, "C25": 1.7, "C35": 4.6, "C46": 0.3}}, "ground_state": {"method": "r²SCAN", "program": "dft", "energy_above_hull_meV_per_atom": 3, "magnetic_order": "none"}, "notes_on_the_results": {"notes": ["The longitudinal e is largest in size along (x, y, z) = (0.65, 0.00, 0.76), at +0.80 C/m². Of that, −0.53 comes from the electrons with the atoms held, and +1.33 from the atoms' shifts.", "A plate's most nearly longitudinal thickness vibration has a coupling k² of up to 6.2%, with the plate's normal along (x, y, z) = (0.63, 0.00, 0.77). Along it, the static permittivity with the cell held is 12.3, and the stiffness against stretching is 90 GPa. A shear thickness vibration's k² is up to 17.5%, with the normal along (x, y, z) = (0.08, 0.00, 1.00). Its motion is along (x, y, z) = (0.98, 0.00, −0.17), with an e of 0.62 C/m² in size and a stiffness at zero field of 15.1 GPa. The static permittivity along that normal is 13.5.", "In a film that its substrate holds in the plane, the transverse coefficient e₃₁,f, which is the charge on its faces for a stretch in the plane, is up to 0.90 C/m² in size, with the film's normal along (x, y, z) = (−0.43, 0.00, 0.90). With that normal, e₃₁,f is +0.90 C/m² for a stretch along (x, y, z) = (0.90, 0.00, 0.43), against −0.07 for one across that. Of the +0.90, −0.37 comes from the electrons with the atoms held, and +1.27 from the atoms' shifts. The harvesting figure e₃₁,f²/ε is up to 6.9 GPa, with the normal along (x, y, z) = (−0.45, 0.00, 0.89), where the film's relative permittivity is 13.1.", "In size, the largest longitudinal d is 22.3 pC/N, along (x, y, z) = (0.65, 0.00, 0.76). The largest voltage coefficient g of a plate with electrodes on its faces, which is d over the free crystal's permittivity, both along its normal, is 164 mV m/N, along (x, y, z) = (0.70, 0.00, 0.71). The largest shear coefficient of any cut is 40.0 pC/N in size, with the field along (x, y, z) = (0.12, 0.00, 0.99), and the shear in a plane that contains the field. The hydrostatic coefficient, which is the polarisation that an equal pressure on all sides gives, is 4.2 pC/N in size."]}, "run_times": {"this_property": ["r²SCAN DFPT Γ-point phonons, permittivity and Born charges with their ground state (28 atoms, 24 k-points, further k-points of its own for the field's response): 14 min on 16 vCPUs (Intel Xeon).", "r²SCAN DFPT Γ-point phonons with their ground state (28 atoms, 108 k-points): 24 min on 16 vCPUs (Intel Xeon).", "r²SCAN single point with Berry-phase polarisation, 9 runs (28 atoms, 100 k-points): 48 to 83 s each on 16 vCPUs, summing to 10 min.", "Together these used 13 vCPU-hours."]}}